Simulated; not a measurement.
{"formula": "BaSr2MoN4", "space_group": "Pmn2_1", "property": "elastic stiffness", "method": {"name": "r²SCAN, from the stresses under strains of about 1% with the atoms relaxed, at 0 K", "program": "dft", "known_error": "In our tests of r²SCAN on semiconductors and insulators without moments, the bulk modulus was typically 6% from the measured one (167 crystals), and the shear modulus 4%, mostly too high (57)."}, "notes": ["The constants are the independent ones, in Voigt's notation, with x along a and y in the plane of a and b.", "The first three moduli are a polycrystal's, as Hill's means of Reuss's and Voigt's bounds, and they give the sound speeds and the Debye temperature. The hydrostatic bulk modulus is a single crystal's, in the limit of zero pressure. The minimum conductivity is Cahill's estimate of what vibrations alone would carry in the same solid fully disordered, at high temperature, and isn't the crystal's.", "An elastically stable crystal can still have unstable vibrations.", "The remaining notes are on the crystal's structure and ground state.", "The gap in r²SCAN is typically 20 to 30% too narrow, by our tests."], "structure": {"cell": {"a": 8.164, "b": 6.76, "c": 5.87}, "sites": [["Ba", "2a", 0, 0.1466, 0], ["Sr", "4b", 0.2439, 0.3244, 0.4931], ["Mo", "2a", 0, 0.8122, 0.4666], ["N", "2a", 0, 0.0862, 0.5237], ["N", "2a", 0, 0.7944, 0.1519], ["N", "4b", 0.1937, 0.6887, 0.5668]], "relaxed_in": "r²SCAN", "starting_structure": "a calculated one from the Alexandria database"}, "values": {"bulk_modulus_GPa": 72.2, "shear_modulus_GPa": 18.2, "young_modulus_GPa": 50.4, "poisson_ratio": 0.38, "elastically_stable": true, "elastic_constants_GPa": {"C11": 108, "C12": 79.4, "C13": 70.8, "C22": 97.0, "C23": 52.7, "C33": 78.0, "C44": 28.5, "C55": 35.7, "C66": 13.2}, "density_g_per_cm3": 4.76, "hydrostatic_bulk_modulus_GPa": 67.8, "bulk_modulus_bounds_GPa": [67.8, 76.5], "shear_modulus_bounds_GPa": [15.7, 20.8], "universal_anisotropy_index": 1.8, "bulk_over_shear_modulus": 3.96, "young_moduli_along_x_y_z_GPa": [27.0, 38.3, 31.4], "linear_compressibilities_along_x_y_z_per_TPa": [-2.76, 6.7, 10.8], "longitudinal_sound_speed_km_per_s": 4.5, "transverse_sound_speed_km_per_s": 1.96, "mean_sound_speed_km_per_s": 2.21, "debye_temperature_K": 241, "minimum_lattice_thermal_conductivity_W_per_m_K": 0.63}, "ground_state": {"method": "r²SCAN", "program": "dft", "energy_above_hull_meV_per_atom": 80, "magnetic_order": "none"}, "run_times": {"this_property": ["r²SCAN relaxation in a fixed cell for the elastic constants, 7 runs (16 atoms, 72 k-points): from 13 s (3 steps) to 23 s (5 steps) on 16 vCPUs (AMD EPYC), summing to 2.3 min."]}}